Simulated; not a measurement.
{"subject": "Segregation of Cl to the coincidence interface of Rh(111) with N-terminated TiN(111)", "series": ["Guests at the coincidence interface of Rh(111) with N-terminated TiN(111), in which the guest changes", "Cl at the interfaces of Rh (fcc), in which the other material or the faces that meet changes"], "method": "Plane-wave PAW r²SCAN, at a cutoff of 510 eV, with no spin–orbit coupling, zero-point energy or entropy. The periodic cell has 187 sites and one guest for every 1.00 nm² of the interface, 10.7 Å from its images. Its size is fixed, and its second interface, whose atoms are held, is 12.7 Å away across the Rh. The learned potential PET-MAD proposed forms at the interface from 72 starts. r²SCAN relaxed 8 of those forms, mostly the likeliest to be lowest. The perfect crystal, in a cell of 108 sites, was searched likewise. The starts had the guest both on sites and in holes, and an atom that it replaces goes to the perfect crystal. A guest beside a vacancy wasn't tried, and a large one may lie lower there. Nor was it tried on the sites of the TiN or inside that, where it may lie lower. Relaxations ran to 0.015 eV/Å, looser than the program's default, on 4 k-points with a Gaussian smearing of 0.25 eV. Each energy is a single point on 25 k-points, at a smearing of 0.15 eV, with a search for lower electronic states, extrapolated to no smearing. In those the program solves a few k-points and interpolates to the rest, which isn't its default, and the search's trials take a coarser mesh. The other cells' meshes are about as dense. The other methods are such single points on r²SCAN's lowest structures, scaled to their own volume of Rh: PBEsol (480 eV, lengths × 0.9943) and RPBE (480 eV, lengths × 1.0142). Neighbours are an element's atoms up to 1.25 times as far as its nearest. A segregation energy is a form's energy less that of the guest's lowest form in the perfect crystal, so a negative one means that the interface binds it. Whether the guest would dissolve or precipitate isn't tested.", "known_errors": "In our tests on 6 cases at interfaces, twice the area moved the lowest segregation energy by 0.04 eV on average (8% of the mean size, and at most 0.11 eV), and the change in the work of separation by 0.07 eV on average (8% of the mean size, and at most 0.18 eV). Harder searches on other potentials found a form over 0.05 eV lower, in the bulk or at the interface, in none of 20 random cases, and on the faces in 4 of 20. None of those tests had a compound wire or SiO2. ", "lab_check": "Too few measurements could be compared to pass or fail our segregation energies at interfaces. Against the only one, a loosely measured enthalpy at Al's interface with Al₂O₃, r²SCAN bound the guest too weakly, by 57% of the measured size.", "clean_interface": {"method": "r²SCAN", "surface_cells_of_wire_and_partner": [16, 13], "angle_between_their_shortest_lattice_vectors_deg": 13.9, "wire_strain_percent": 0, "partner_principal_strains_percent": [-0.4, -0.4], "wire_thickness_A": 12.7, "partner_thickness_A": 8.9, "wire_atoms_in_a_full_layer": 16, "wire_atoms_added_at_the_interface": 0, "wires_outer_layers": [{"atoms": 16, "spacing_from_the_partners_first_layer_A": 1.83}], "pairs_across_the_interface": {"Rh-N": {"shortest_A": 1.98, "within_2.56_A": {"pairs_per_nm2": 19.0, "mean_A": 2.12}}, "Rh-Ti": {"shortest_A": 2.86, "within_3.62_A": {"pairs_per_nm2": 33.0, "mean_A": 3.22}}}, "work_of_separation_J_m2": 2.13, "work_of_parting_one_layer_within_the_wire_J_m2": 4.41, "found_by": "learned potentials' searches over translations and the number of the wire's atoms, with the lowest forms relaxed in r²SCAN. The orientation and termination were chosen, and the interface was kept sharp."}, "in_the_perfect_crystal": [{"form": "in place of Rh", "r²SCAN": {"site_without_the_guest": {"neighbours": "12 Rh at a mean 2.69 Å", "Voronoi_volume_A3": 13.7}, "guest_off_that_site_A": 0.48, "guest_to_neighbours_A": {"Rh": [2.37, 2.37, 2.41, 2.73, 2.73, 2.77, 2.78, 2.82, 2.83]}, "guest_Voronoi_volume_A3": 14.3, "largest_move_of_the_host_A": 0.08, "guest_Bader_charge_e": -0.4}}], "at_the_interface": [{"form": "in place of Rh, 0.9 Å from the plane", "such_places_per_nm2": 3.0, "r²SCAN": {"site_without_the_guest": {"neighbours": "1 N at a mean 2.14 Å and 9 Rh at a mean 2.68 Å", "Voronoi_volume_A3": 13.0}, "guest_off_that_site_A": 0.57, "guest_to_neighbours_A": {"Rh": [2.34, 2.36, 2.42, 2.55, 2.74, 2.76, 2.83, 2.84], "N": [2.82, 2.97, 3.02]}, "guest_Voronoi_volume_A3": 13.8, "largest_move_of_the_host_A": 0.29, "guest_Bader_charge_e": -0.39, "segregation_energy_eV": -1.48}}, {"form": "in place of Rh, 0.9 Å from the plane", "such_places_per_nm2": 3.0, "r²SCAN": {"site_without_the_guest": {"neighbours": "1 N at a mean 2.13 Å, 9 Rh at a mean 2.69 Å and 1 Ti at a mean 2.86 Å", "Voronoi_volume_A3": 12.9}, "guest_off_that_site_A": 0.51, "guest_to_neighbours_A": {"Rh": [2.39, 2.39, 2.49, 2.51, 2.52, 2.79, 2.8, 2.95, 2.98], "N": [2.75, 2.93, 3.0], "Ti": [3.28]}, "guest_Voronoi_volume_A3": 13.6, "largest_move_of_the_host_A": 0.29, "guest_Bader_charge_e": -0.4, "segregation_energy_eV": -1.36}}, {"form": "in place of Rh, 0.9 Å from the plane (the tightest site)", "such_places_per_nm2": 3.0, "r²SCAN": {"site_without_the_guest": {"neighbours": "2 N at a mean 2.25 Å, 9 Rh at a mean 2.70 Å and 1 Ti at a mean 2.87 Å", "Voronoi_volume_A3": 12.8}, "guest_off_that_site_A": 0.54, "guest_to_neighbours_A": {"Rh": [2.36, 2.38, 2.46, 2.51, 2.67, 2.67, 2.82, 2.91], "N": [2.77, 2.82, 3.35]}, "guest_Voronoi_volume_A3": 13.7, "largest_move_of_the_host_A": 0.13, "guest_Bader_charge_e": -0.39, "segregation_energy_eV": -1.27}}, {"form": "in place of Rh, 0.9 Å from the plane", "such_places_per_nm2": 3.0, "r²SCAN": {"site_without_the_guest": {"neighbours": "1 N at a mean 2.00 Å and 9 Rh at a mean 2.68 Å", "Voronoi_volume_A3": 13.0}, "guest_off_that_site_A": 0.52, "guest_to_neighbours_A": {"Rh": [2.33, 2.44, 2.45, 2.59, 2.65, 2.7], "N": [2.57, 3.09]}, "guest_Voronoi_volume_A3": 13.9, "largest_move_of_the_host_A": 0.14, "guest_Bader_charge_e": -0.39, "segregation_energy_eV": -0.83}}, {"form": "in place of Rh, 0.9 Å from the plane", "such_places_per_nm2": 3.0, "r²SCAN": {"site_without_the_guest": {"neighbours": "1 N at a mean 2.00 Å and 9 Rh at a mean 2.69 Å", "Voronoi_volume_A3": 13.1}, "guest_off_that_site_A": 0.54, "guest_to_neighbours_A": {"Rh": [2.35, 2.4, 2.5, 2.52, 2.67, 2.74, 2.91, 2.93], "N": [2.63, 3.08]}, "guest_Voronoi_volume_A3": 13.9, "largest_move_of_the_host_A": 0.17, "guest_Bader_charge_e": -0.4, "segregation_energy_eV": -0.82}}, {"form": "in place of Rh, 1.0 Å from the plane", "such_places_per_nm2": 1.0, "r²SCAN": {"site_without_the_guest": {"neighbours": "1 N at a mean 1.98 Å and 9 Rh at a mean 2.68 Å", "Voronoi_volume_A3": 12.9}, "guest_off_that_site_A": 0.41, "guest_to_neighbours_A": {"Rh": [2.41, 2.41, 2.42, 2.74, 2.75, 2.77, 2.81, 2.82, 2.83], "N": [2.51]}, "guest_Voronoi_volume_A3": 13.8, "largest_move_of_the_host_A": 0.12, "guest_Bader_charge_e": -0.4, "segregation_energy_eV": -0.45}}, {"form": "in place of Rh, 3.1 Å from the plane (the roomiest site)", "such_places_per_nm2": 3.0, "r²SCAN": {"site_without_the_guest": {"neighbours": "12 Rh at a mean 2.69 Å", "Voronoi_volume_A3": 13.8}, "guest_off_that_site_A": 0.59, "guest_to_neighbours_A": {"Rh": [2.3, 2.35, 2.37, 2.65, 2.79, 2.83, 2.85]}, "guest_Voronoi_volume_A3": 14.4, "largest_move_of_the_host_A": 0.16, "guest_Bader_charge_e": -0.4, "segregation_energy_eV": -0.31}}], "lowest_form": {"segregation_energy_eV": {"r²SCAN": -1.48, "PBEsol": -1.36, "RPBE": -1.43}, "agreement": "The methods agree on the sign. In r²SCAN, PBEsol and RPBE the interface binds the guest. They span 0.12 eV, or 8% of the largest."}, "cohesion": {"method": "The cell is parted between its two materials by 13 Å of vacuum, with a dipole correction, and relaxed. The change in the work of separation is the guest's energy on the faces less that in its lowest form at the interface (Rice and Wang's measure), so a positive one strengthens it and a negative one embrittles it. This is ideal brittle parting, with no plasticity, and it matters only as far as the guest gathers there. r²SCAN relaxed 5 forms on the faces, all but one from the potential. The two materials stay joined at the cell's second interface.", "lab_check": "This sort missed its lab check, of the sign of a guest's effect on adhesion. With the guest in the lowest form that counted on either face, r²SCAN (in some cases r²SCAN+rVV10) had the right sign in 12 of 13 cases where it lowers a measured adhesion, and in 6 of 11 where it raises one (3 of 11 before we found values on oxides' faces unsound, and stopped counting them). With the guest kept on the wire's face those were 9 of 13 and 9 of 11. Most of the measurements are loose, and a bare face can be far more reactive than a real one.", "doubts": ["Some of these results are doubtful; see the notes after them."], "with_the_guest_on_the_face_of_the_wire": {"form": "added, 1.9 Å beyond the outermost plane of the face of Rh", "r²SCAN": {"guest_to_neighbours_A": {"Rh": [2.43, 2.43, 2.44]}, "largest_move_of_the_host_A": 0.06, "guest_Bader_charge_e": -0.42, "change_in_work_function_eV": -0.01, "segregation_energy_eV": -5.0}, "change_in_work_of_separation_eV_per_guest": {"r²SCAN": -3.51, "PBEsol": -3.56, "RPBE": -3.31}, "at_this_coverage": {"r²SCAN": {"J_m2": -0.56, "percent_of_the_clean_work": -26.4}}, "agreement": "The methods agree on the sign. In r²SCAN, PBEsol and RPBE it lowers the work of separation of the interface. They span 0.25 eV, or 7% of the largest."}, "with_the_guest_on_the_face_of_the_other_material": {"form": "added, on an atom of Ti that has come out through the N layer of the face of TiN", "r²SCAN": {"guest_to_neighbours_A": {"Ti": [2.2]}, "largest_move_of_the_host_A": 1.63, "guest_Bader_charge_e": -0.56, "change_in_work_function_eV": 0.08, "segregation_energy_eV": -4.73}, "change_in_work_of_separation_eV_per_guest": {"r²SCAN": -3.25, "PBEsol": -2.72, "RPBE": -3.32}, "at_this_coverage": {"r²SCAN": {"J_m2": -0.52, "percent_of_the_clean_work": -24.4}}, "agreement": "The methods agree on the sign. In r²SCAN, PBEsol and RPBE it lowers the work of this parting, which isn't the easiest. They span 0.60 eV, or 18% of the largest."}, "notes_on_the_results": {"doubts": ["In r²SCAN, on the faces, the cell without the guest is magnetic, which may be an artefact."]}}, "structure": {"about": "The lowest form at the interface, relaxed in r²SCAN, in Å, from the guest outwards. The interface is normal to z.", "cell": [[10.749, 0.0, 0.0], [-5.375, 9.309, 0.0], [-5.375, 3.103, 21.653]], "atoms": "Cl 0.00 0.00 0.00; Rh -0.13 -1.52 -1.77; Rh 1.35 0.88 -1.73; Rh -1.48 0.94 -1.67; Rh 1.20 -2.20 0.48; Rh 1.36 2.33 0.50; Rh -2.69 0.19 0.60; N -1.49 0.49 2.34; Rh 2.78 0.05 0.54; Rh -1.56 -2.32 0.50; N 0.68 -1.66 2.38; Rh -1.37 2.59 0.54; N 1.48 1.26 2.31; Rh 2.62 -1.47 -1.70; Rh -2.80 -1.43 -1.66; Ti -0.98 -1.15 3.28; Rh -0.04 3.24 -1.66; Ti -0.21 1.70 3.22; Ti 1.90 -0.41 3.28; N -2.23 -2.34 2.39; Rh 1.26 -0.66 -3.90; N -0.62 3.41 2.29; Rh -1.44 -0.65 -3.90; Rh -0.09 1.67 -3.88; N 3.54 -0.94 2.26; Rh 1.25 -3.77 -1.71; Rh -1.44 -3.80 -1.71; Rh 4.00 0.87 -1.70; Rh 2.64 3.19 -1.70; Rh -4.09 0.91 -1.69; Rh 3.96 -2.20 0.49; Rh -0.09 -4.55 0.46; Rh -2.75 3.26 -1.70; N 0.24 0.04 4.62; Ti -3.10 0.94 3.34; Rh -4.14 -2.26 0.51; Rh -4.02 2.50 0.47; Ti 1.10 -3.30 3.31; Ti 2.68 2.46 3.28; N -4.33 -0.22 2.30; Rh -0.10 -3.00 -3.90; Rh 2.60 1.66 -3.90; N -3.54 2.63 2.41; Rh -2.77 1.67 -3.88; Rh 2.60 -4.43 0.49; N 2.74 -3.81 2.39; N 2.30 4.16 2.40; Rh -5.32 0.11 0.51; N -2.66 -0.69 4.66; N -1.83 2.18 4.64; Ti -3.91 -1.89 3.34; N -0.58 -2.83 4.68; Ti -1.82 -4.00 3.32; Ti -2.28 3.82 3.29; Rh 2.60 -2.99 -3.88; N 1.06 2.90 4.63; Rh 3.95 -0.66 -3.88; N 2.32 -2.12 4.66; Rh -2.79 -2.98 -3.88; N 3.13 0.73 4.65; Rh -4.12 -0.66 -3.88; Rh 1.25 3.99 -3.87; Ti 0.62 4.59 3.34; Rh 3.97 -3.75 -1.69; Rh -1.43 4.00 -3.89; Rh 5.30 -1.44 -1.71; Ti 3.96 -2.58 3.34; Ti -1.39 0.51 5.84; Rh -0.11 0.12 -6.08; Ti 0.69 -1.62 5.84; Ti 1.48 1.24 5.83; Rh -5.44 3.22 -1.71; Rh 1.24 -2.22 -6.08; Rh 2.59 0.12 -6.08; Rh -1.45 -2.21 -6.09; Rh 1.24 2.45 -6.07; Ti -2.23 -2.34 5.86; Rh -2.80 0.12 -6.08; Rh -1.45 2.45 -6.07; Ti -0.58 3.36 5.84; N 5.62 -3.07 2.25; N -4.73 1.45 4.68; N -3.48 -3.54 4.67; Ti -5.97 0.27 3.32; Ti -5.16 3.13 3.32; Rh -5.46 1.67 -3.90; Ti 3.56 -0.94 5.87; Rh -4.12 3.99 -3.90; N -0.99 5.05 4.65; Rh 5.35 -4.54 0.55; N -6.40 1.96 2.41; N 5.20 -1.40 4.66; Rh -6.70 2.37 0.48; Rh 5.29 -2.99 -3.88; N -0.98 -1.16 7.05; N -0.16 1.70 7.06; Ti -3.47 2.63 5.86; Ti -4.32 -0.22 5.88; N 1.90 -0.44 7.06; N -3.89 4.33 4.68; Ti 2.76 -3.80 5.86; Rh 3.93 -2.21 -6.09; Rh -0.11 -4.54 -6.10; Rh 3.93 2.45 -6.09; N -5.54 4.81 2.44; Rh -4.14 2.45 -6.08; N -3.05 0.98 7.06; Rh 6.65 -3.77 -1.69; N 1.09 -3.31 7.03; N 2.72 2.41 7.05; Rh 2.58 -4.53 -6.09; Rh 5.27 0.12 -6.09; N -3.89 -1.88 7.09; N -2.22 3.84 7.05; Rh -0.08 -1.42 -8.26; Ti 0.26 0.02 8.37; Rh 1.22 0.91 -8.25; N 0.67 4.55 7.06; Rh -1.46 0.90 -8.25; N 3.98 -2.60 7.09; Ti 5.63 -3.06 5.89; Rh 2.59 -1.43 -8.27; Ti -2.61 -0.65 8.38; Rh -6.81 3.98 -3.90; Ti -1.79 2.18 8.37; Rh -2.80 -1.41 -8.27; Rh -0.13 3.23 -8.25; Ti -0.53 -2.83 8.38; Ti -6.39 1.93 5.86; Ti 1.10 2.87 8.37; Ti 3.12 0.72 8.38; N -6.79 3.61 4.68; Ti 2.35 -2.18 8.43; Rh 1.25 -3.77 -8.28; Rh -1.46 -3.71 -8.28; Rh 3.89 0.91 -8.28; Rh 5.27 -4.53 -6.08; Rh 2.54 3.26 -8.26; N -5.13 3.12 7.03; Rh 6.61 -2.20 -6.08; N -5.95 0.25 7.09; Rh -2.82 3.19 -8.26; Rh -4.17 0.88 -8.28; Rh -8.13 4.64 0.49; Ti -5.53 4.81 5.85; N 0.70 -1.66 9.32; N -1.38 0.50 9.44; N 1.50 1.22 9.44; Ti -4.74 1.46 8.43; Ti -0.94 5.00 8.38; N -2.16 -2.33 9.31; Rh 5.25 -1.42 -8.25; Rh 3.91 -3.77 -8.27; N -0.56 3.35 9.44; N 3.52 -0.94 9.43; Ti -3.87 4.29 8.38; Ti -5.52 -1.41 8.52; N -3.47 2.63 9.32; N -4.26 -0.17 9.43; Rh -5.53 3.21 -8.28; Rh 1.29 -0.60 -10.44; Rh -1.40 -0.67 -10.43; Rh -0.14 1.69 -10.41; Rh -0.03 -2.97 -10.44; Rh 2.52 1.79 -10.43; Rh -2.85 1.59 -10.44; Rh 7.96 -4.53 -6.07; Ti -8.45 4.10 5.85; N -2.62 5.45 9.31; N -5.07 -3.13 9.43; Rh 3.93 -0.58 -10.46; Rh 6.58 -3.72 -8.27; Rh 2.55 -3.03 -10.51; N -7.19 5.28 7.03; Ti -6.79 3.61 8.38; N -6.41 1.96 9.31; N -5.52 4.79 9.26; Rh 1.14 -5.39 -10.44; Rh 5.17 1.72 -10.51; Rh 5.16 -2.96 -10.46; Rh 3.81 -5.36 -10.43; Rh 6.60 -0.70 -10.46; N -8.42 4.10 9.32; Rh 6.50 -5.23 -10.44; Ti -8.79 5.79 8.43; Rh 7.97 -2.93 -10.51; Rh 9.21 -5.19 -10.44"}, "run_times": ["relaxations with the learned potential PET-MAD, which propose the guest's sites, 3 runs (108 to 187 atoms): 111 to 589 s each on 16 vCPUs (AMD EPYC, Intel Xeon).", "r²SCAN relaxation, 4 runs (108 to 109 atoms): 135 to 368 s each on 8 vCPUs (AMD EPYC, Intel Xeon).", "r²SCAN single point, with a search for lower electronic states, in the DFT code, 7 runs (108 to 188 atoms): 35 to 181 s each on one H200.", "r²SCAN single point, with a search for lower electronic states, in the DFT code, 7 runs (108 to 187 atoms): 460 to 2,558 s each on 16 vCPUs (AMD EPYC, Intel Xeon).", "PBEsol stresses of the perfect crystal, for its lattice, in the DFT code (1 atoms): 6 s on 16 vCPUs (AMD EPYC).", "PBEsol single point, with a search for lower electronic states, in the DFT code (108 atoms): 375 s on 16 vCPUs (AMD EPYC).", "PBEsol single point, with a search for lower electronic states, in the DFT code, 2 runs (108 to 188 atoms): 25 to 38 s each on one H100.", "RPBE stresses of the perfect crystal, for its lattice, in the DFT code (1 atoms): 5 s on 16 vCPUs (AMD EPYC).", "RPBE single point, with a search for lower electronic states, in the DFT code (108 atoms): 384 s on 16 vCPUs (AMD EPYC).", "RPBE single point, with a search for lower electronic states, in the DFT code, 6 runs (108 to 188 atoms): 24 to 78 s each on one H200.", "r²SCAN relaxation, 7 runs (187 to 188 atoms): 14 to 28 s each on one H200.", "r²SCAN relaxation, 11 runs (187 to 188 atoms): 347 to 775 s each on 16 vCPUs (AMD EPYC, Intel Xeon).", "r²SCAN single point, with a search for lower electronic states, in the DFT code, in which at least one calculation stopped for want of memory (187 atoms): 2,129 s on 16 vCPUs (AMD EPYC).", "PBEsol single point, with a search for lower electronic states, in the DFT code, 5 runs (187 to 188 atoms): 34 to 75 s each on one H200.", "r²SCAN relaxation (187 atoms): 22 s on one H100.", "r²SCAN single point, with a search for lower electronic states, in the DFT code (188 atoms): 2,302 s on 32 vCPUs (Intel Xeon).", "RPBE single point, with a search for lower electronic states, in the DFT code (188 atoms): 41 s on one H100."]}